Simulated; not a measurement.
{"formula": "Rb2CeCl6", "space_group": "P-3m1", "property": "band gap", "method": {"name": "HSE06, without phonons or spin–orbit coupling, but for the values that name the coupling", "program": "dft", "known_error": "In our three tests on gaps that end in an empty f level, HSE06 without spin–orbit coupling lay 0 to 1.1 eV above the measured optical gap."}, "structure": {"cell": {"a": 7.294, "c": 5.793}, "sites": [["Rb", "2d", "1/3", "2/3", 0.2586], ["Ce", "1a", 0, 0, 0], ["Cl", "6i", 0.1732, 0.8268, 0.7527]], "relaxed_in": "r²SCAN+rVV10", "starting_structure": "a calculated one, made by putting other elements into a structure from the Materials Project or the Crystallography Open Database and relaxing it with the learned potential PET-OMat"}, "values": {"band_gap_eV": 3.13, "gap_type": "indirect, but nearly direct", "valence_top_at": "Γ", "conduction_bottom_at": "A", "least_direct_gap_eV": 3.14, "least_direct_gap_at": "Γ", "band_gap_with_spin_orbit_eV": 3.05}, "ground_state": {"method": "r²SCAN+rVV10", "program": "dft", "energy_above_hull_meV_per_atom": 0, "band_gap_eV": 1.79, "magnetic_order": "none"}, "notes_on_the_results": {"notes": ["The gap with spin–orbit coupling is HSE06's, less the 0.08 eV that the coupling takes from the gap in r²SCAN on this structure."]}, "run_times": {"this_property": ["HSE06 single point with band energies (9 atoms, 48 k-points, bands at 1 k-point): 67 s on 16 vCPUs (Intel Xeon).", "r²SCAN single point, 2 runs (9 atoms): 8 s (48 k-points) and 18 s (175 k-points) on 4 vCPUs (Intel Xeon).", "r²SCAN single point with band energies, 2 runs (9 atoms, 48 k-points): 17 s (bands at 30 k-points) and 22 s (bands at 55 k-points) on 4 vCPUs (Intel Xeon).", "r²SCAN+SOC single point with band energies (9 atoms, 48 k-points, with a search for the band edges over many further k-points): 16 s on 16 vCPUs (Intel Xeon).", "Together these used 26 vCPU-minutes.", "Of these, the runs added for a study of the band edges with spin–orbit coupling (methods run: r²SCAN, r²SCAN+SOC) used 8.6 vCPU-minutes.", "A calculation may also rest on runs that weren't added for it."]}}